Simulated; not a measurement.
{"formula": "LaTiTaO6", "space_group": "C2", "property": "orbital make-up of the electronic states", "method": {"name": "r²SCAN, with Löwdin's projections of the states", "program": "our DFT code", "known_error": "In our tests on 61 crystals, our DFT code and VASP agreed within 0.05 eV on a centre and 1 point on a share nine times in ten, but another choice of orbitals often changes a share by 10 to 60% of itself, and typically moves a centre by 0.1 eV, or by 0.3 for an early metal's d and 0.7 for a metal's p."}, "notes": ["Our DFT code projects the states on free atoms' orbitals, made orthogonal by Löwdin's method, and our own script averages over energy, so counts and shares are approximate.", "A shell's centre is the mean energy of the middle 80% of its filled states, over all its element's atoms, and its marks are the means around their 10% and 90% points. Its count includes its share of the bonds, so a formally empty shell has one too.", "What a shell has below the lowest energy that is counted, as in the 2s bands of N, O and F, is left out, so its count can be short.", "Energies are from the valence-band top, and states are counted down to −12 eV. A shell may have gaps between its marks, so its centre is a mean and needn't be a level. Weight in a distant band can pull a mark far out, and the centre too.", "The shares of the highest filled and the lowest empty state are means over any states that are degenerate with them. Those within 0.3 eV can differ, since a flatter band nearby can outweigh that state.", "The rest of the states lies in shells that aren't named, such as most elements' outer s, or in no orbital, as between the atoms. Most metals' empty p shells aren't projected on, so their neighbours' counts and shares take in part of that weight.", "The d shell of La is wide enough to take in part of the neighbours' states, so its weight in the filled states can be too high.", "The f shell of La is empty in the free atom, so its count is mixed in from other states, and its weight in the filled states depends much on the projection.", "These states are calculated without spin–orbit coupling, which would split Ta 5d.", "The remaining notes are on the crystal's structure and ground state.", "In a wide-gap oxide of Ti, V, Nb, Ta, Mo or W, the gap in r²SCAN is typically 0 to 15% below the measured edge of absorption, by our tests."], "values": {"filled_shells": {"La 5d": {"electrons_per_atom": 1.0, "centre_eV": -2.56, "lower_mark_eV": -4.0, "upper_mark_eV": -0.7}, "La 4f": {"electrons_per_atom": 0.2, "centre_eV": -1.56, "lower_mark_eV": -3.4, "upper_mark_eV": -0.3}, "Ti 3d": {"electrons_per_atom": 1.9, "centre_eV": -2.84, "lower_mark_eV": -3.9, "upper_mark_eV": -1.1}, "Ta 5d": {"electrons_per_atom": 2.3, "centre_eV": -3.4, "lower_mark_eV": -4.1, "upper_mark_eV": -1.6}, "O 2p": {"electrons_per_atom": 4.8, "centre_eV": -1.9, "lower_mark_eV": -3.8, "upper_mark_eV": -0.4}}, "shares_within_0.3_eV_of_the_valence_band_top_percent": {"O 2p": 94, "La 5d": 1, "Ti 3d": 1, "La 4f": 1, "Ta 5d": 1, "the rest": 2}, "shares_within_0.3_eV_of_the_conduction_band_bottom_percent": {"Ti 3d": 73, "O 2p": 11, "Ta 5d": 10, "La 5d": 2, "La 4f": 2, "the rest": 2}, "shares_of_the_highest_filled_state_percent": {"O 2p": 96, "La 4f": 1, "the rest": 2}, "shares_of_the_lowest_empty_state_percent": {"Ti 3d": 71, "Ta 5d": 14, "O 2p": 9, "La 5d": 2, "La 4f": 1, "the rest": 3}}, "structure": {"cell": {"a": 11.226, "b": 8.861, "c": 5.272, "beta": 115.09}, "sites": [["La", "2a", 0, 0, 0], ["La", "2b", 0, 0.3877, 0.5], ["Ti", "4c", 0.2365, 0.6112, 0.2022], ["Ta", "4c", 0.2336, 0.7755, 0.6989], ["O", "4c", 0.1405, 0.1536, 0.4007], ["O", "4c", 0.1411, 0.2347, 0.8997], ["O", "4c", 0.1418, 0.6124, 0.7944], ["O", "4c", 0.1413, 0.7723, 0.2887], ["O", "4c", 0.1412, 0.9398, 0.7733], ["O", "4c", 0.146, 0.4515, 0.2789]], "relaxed_in": "r²SCAN", "starting_structure": "a calculated one from the Materials Project"}, "ground_state": {"method": "r²SCAN", "program": "our DFT code", "energy_above_hull_meV_per_atom": 16, "magnetic_order": "none"}, "notes_on_the_results": {"notes": ["The remaining notes are on the crystal's structure and ground state.", "The crystal lies 16 meV per atom above another structure of this formula, one from the Materials Project in space group Pna2_1."]}, "run_times": {"this_property": ["Our DFT code, r²SCAN single point with density of states (18 atoms, 96 k-points, 972-point k-mesh for the density of states): 72 s on 16 vCPUs (AMD EPYC)."]}}